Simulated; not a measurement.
{"material": "amorphous Si₂N₂O", "defect": "H in place of O", "method": "These results are calculated by density functional theory, in the hybrid HSE06 unless a key names another functional. The film is modelled by 6 periodic cells, with no surface, which were chosen from 32 for a low energy, a wide gap and few dangling bonds. First the learned potential PET-MAD-S 1.6 quenched 1 from the melt at about 60 K/ps, with springs to keep hot anions from pairing; learned NEP potentials quenched 5 from the melt at about 4 K/ps and a chosen density, with springs against gas molecules, and the learned PET-MAD-S 1.6 annealed those. r²SCAN then aged each by keeping whichever of over 100 local disturbances lowered it, and r²SCAN+rVV10 relaxed it to zero stress. Plain r²SCAN then relaxed its atoms once more. Each site is a random O atom of a cell. The film only relaxes about the defect, and isn't melted or annealed with it, so an impurity that was there during growth may be bonded otherwise. Our plane-wave PAW DFT code relaxed each charge at fixed volume and spin, first in r²SCAN (500 eV) from distorted starts and from the neighbouring charges' structures, and then in HSE06 (450 eV) from the best of those, at the k-point (¼, ¼, ¼), with Γ too for the band edges. Spin–orbit coupling and zero-point motion are left out. Charged cells have Kumagai and Oba's correction, and vertical levels that of Gake et al., both in our own code, with the film's dielectric constants from perturbation theory in r²SCAN, at Γ in one to three of its cells.", "known_error": "In our tests, mostly on vacancies, H and main-group guests in oxides and nitrides, a site's thermodynamic level in HSE06 moved by 0.05 eV in VASP at the same structures (root mean square), by 0.2 in a cell four times as large, and by 0.2 with 60% more starts, which moved a mean of six sites by 0.1. Most hardly moved, and a few by 1 eV or more. Those starts moved HSE06's vertical levels by 0.4 eV, and formation energies in both HSE06 and r²SCAN by 0.2, apart from two sites in Si₃N₄. Where we compared them, HSE06's gaps of such cells lay from about 1.5 eV under measured ones (SiO₂ and AlN) to about 1 over (Nb₂O₅), so whether a level near an edge is in a real film's gap isn't settled.", "check_against_measurements": "We found no measured level of an identified defect in an amorphous nitride. In HSE06, eleven vertical levels in amorphous oxides were 0.9 eV from measured absorption, photoemission and detrapping energies (root mean square), which misses our bar of 0.6, though an absorption also has the attraction that these leave out. The error in a change was 1.2 eV, against 2.1 for predicting none. HSE06's thermodynamic levels in two silicate glasses failed against redox potentials in melts: under 80% of pairs were in order, and changes were worse than predicting none. A melt compensates each charge and these cells don't, and the errors follow the defect's charge, by about 1 eV for each unit.", "definitions": "A level is the Fermi level at which two relaxed charges are equal in energy, whatever barrier lies between them. A vertical level keeps the atoms of its first charge, and has no attraction between electron and hole. Each method's edges are its own highest filled and lowest empty levels of the same cell with nothing added. They can be tail states, and they and the film's own traps can lie on the miscoordinated atoms that a fast quench leaves. U is the level at which a charge gains an electron less that at which it loses one. It is given only at sites where every carrier is on or beside the defect, so its mean needn't be the difference of the mean levels. A carrier counts as spread if under about half of it lies in a sphere of 15 atoms' volume. So small a cell can't hold a shallow, hydrogen-like state. A state with no unpaired electron is spin-restricted. Each method has its own state of each charge, which is the lowest that it found, except that one with a spread carrier has to be 0.7 eV lower to count, and one with a carrier trapped elsewhere 0.5 eV. Charges that weren't tried can be lower, as the film itself can trap further carriers. A bond is any contact within 0.45 Å of the covalent radii's sum that no third atom bridges at over 80°. Formation energies have the Fermi level at the method's own valence edge, and exchange atoms with H₂ molecules and O₂ molecules. They leave out what the glass itself gained, where undoing the defect shows a gain. An atom's spin or share is that in its Voronoi cell.", "charges_tried": ["+1", "0", "−1"], "site": "1 of 6", "place_angstrom": [7.38, 7.38, 8.23], "bonds_of_the_O_that_was_there_in_r2scan": "Si at 1.63, Si at 1.63 Å", "the_host_cells_atoms_by_number_of_bonds_in_r2scan": {"N": {"3": 44}, "O": {"2": 22}, "Si": {"4": 44}}, "structure_before_relaxing_made_from_the_r2scan_host": {"lattice_angstrom": [[11.022, -0.137, 0.061], [-0.137, 10.921, 0.035], [0.061, 0.035, 10.791]], "positions_angstrom": {"N1": [3.45, 0.89, 3.95], "N2": [7.99, 3.3, 9.17], "N3": [1.53, 9.65, 4.34], "N4": [6.12, 5.06, 7.89], "N5": [3.49, 0.44, 9.02], "N6": [10.26, 2.83, 3.14], "N7": [5.55, 7.4, 6.23], "N8": [6.37, 1.04, 4.39], "N9": [5.03, 4.61, 10.49], "N10": [3.64, 9.05, 10.58], "N11": [4.93, 0.68, 6.58], "N12": [4.88, 2.7, 8.5], "N13": [4.54, 2.79, 2.05], "N14": [6.62, 2.12, 0.44], "N15": [1.38, 8.79, 1.58], "N16": [0.16, 9.2, 6.72], "N17": [6.08, 4.74, 2.17], "N18": [4.64, 6.94, 9.14], "N19": [0.5, 1.02, 10.42], "N20": [4.67, 9.4, 4.94], "N21": [1.73, 7.89, 9.53], "N22": [10.86, 1.03, 7.78], "N23": [0.22, 6.28, 5.93], "N24": [6.95, 2.76, 6.6], "N25": [2.53, 2.38, 7.16], "N26": [7.3, 9.43, 4.46], "N27": [10.36, 9.59, 9.31], "N28": [8.84, 5.11, 7.34], "N29": [10.56, 7.89, 3.03], "N30": [3.05, 0.75, 0.91], "N31": [2.53, 7.8, 6.18], "N32": [8.3, 6.75, 2.13], "N33": [10.37, 7.36, 0.24], "N34": [9.1, 0.98, 10.05], "N35": [9.21, 7.87, 5.26], "N36": [0.75, 1.43, 5.12], "N37": [8.6, 5.72, 10.04], "N38": [2.05, 6.96, 3.7], "N39": [0.64, 3.85, 7.04], "N40": [9.26, 0.19, 4.24], "N41": [9.79, 4.44, 0.94], "N42": [3.1, 6.57, 0.95], "N43": [4.09, 9.12, 7.78], "N44": [10.11, 7.2, 8.21], "O45": [8.88, 10.09, 6.84], "O46": [9.87, 9.85, 1.2], "O47": [10.54, 3.34, 9.5], "O48": [2.37, 10.61, 6.56], "O49": [6.84, 0.93, 8.58], "O50": [6.06, 7.17, 3.55], "O51": [3.49, 4.93, 3.18], "O52": [5.25, 3.57, 4.64], "O53": [3.29, 4.76, 8.22], "O54": [2.64, 5.07, 5.75], "O55": [0.96, 5.16, 2.22], "O56": [7.74, 3.3, 3.99], "O57": [2.48, 2.73, 9.91], "O58": [1.22, 2.88, 1.32], "O59": [0.76, 0.7, 2.84], "O60": [7.61, 0.08, 2.02], "O61": [5.17, 0.2, 2.26], "O62": [9.73, 3.52, 5.61], "O63": [5.55, 10.76, 10.72], "O64": [5.86, 6.99, 0.84], "O65": [9.43, 5.41, 3.97], "Si66": [5.92, 6.76, 7.84], "Si67": [9.25, 3.81, 4.11], "Si68": [10.39, 4.69, 6.56], "Si69": [5.65, 3.52, 0.91], "Si70": [5.9, 1.73, 7.52], "Si71": [6.59, 2.67, 4.93], "Si72": [6.59, 6.4, 2.18], "Si73": [6.31, 0.56, 1.16], "Si74": [4.82, 4.06, 3.15], "Si75": [1.79, 0.45, 4.12], "Si76": [10.37, 7.54, 6.53], "Si77": [-0.01, 8.1, 9.4], "Si78": [3.89, 10.71, 10.58], "Si79": [7.62, 0.06, 3.66], "Si80": [3.29, 2.1, 8.67], "Si81": [8.79, 9.6, 5.28], "Si82": [3.92, 1.23, 2.32], "Si83": [9.26, 6.14, 0.75], "Si84": [4.81, 4.37, 8.78], "Si85": [4.87, 0.24, 4.88], "Si86": [9.22, 4.12, 10.12], "Si87": [6.03, 8.3, 4.73], "Si88": [10.08, 10.69, 10.61], "Si89": [1.87, 6.44, 5.35], "Si90": [4.15, 8.36, 6.25], "Si91": [1.65, 9.28, 5.99], "Si92": [9.28, 7.0, 3.66], "Si93": [0.86, 2.12, 6.69], "Si94": [7.5, 4.04, 7.65], "Si95": [10.61, 1.26, 3.86], "Si96": [2.34, 4.12, 7.06], "Si97": [3.67, 10.72, 7.55], "Si98": [4.69, 6.29, 10.82], "Si99": [10.53, 1.73, 9.34], "Si100": [10.69, 8.48, 1.47], "Si101": [2.33, 8.04, 0.41], "Si102": [8.66, 6.42, 8.5], "Si103": [7.6, 1.76, 9.76], "Si104": [0.05, 3.86, 1.82], "Si105": [10.28, 10.24, 7.7], "Si106": [1.23, 8.39, 3.25], "Si107": [1.76, 1.75, 0.3], "Si108": [2.42, 5.86, 2.42], "Si109": [3.47, 8.23, 9.07], "H110": [7.38, 7.38, 8.23]}}, "gap_in_hse06_ev": 5.14, "gap_in_r2scan_ev": 4.16, "levels": [{"charges": "+1/0", "above_valence_edge_in_hse06_ev": 3.11, "below_conduction_edge_in_hse06_ev": 2.02, "above_valence_edge_in_r2scan_ev": 2.44}, {"charges": "0/−1", "above_valence_edge_in_hse06_ev": 2.11, "below_conduction_edge_in_hse06_ev": 3.03, "above_valence_edge_in_r2scan_ev": 1.53}, {"charges": "+1/−1", "above_valence_edge_in_hse06_ev": 2.61, "below_conduction_edge_in_hse06_ev": 2.53, "above_valence_edge_in_r2scan_ev": 1.98}], "vertical_levels": [{"from_charge": "+1", "to_charge": "0", "above_valence_edge_in_hse06_ev": 4.27, "below_conduction_edge_in_hse06_ev": 0.87}, {"from_charge": "0", "to_charge": "+1", "above_valence_edge_in_hse06_ev": 1.17, "below_conduction_edge_in_hse06_ev": 3.97}, {"from_charge": "0", "to_charge": "−1", "above_valence_edge_in_hse06_ev": 4.65, "below_conduction_edge_in_hse06_ev": 0.48}, {"from_charge": "−1", "to_charge": "0", "above_valence_edge_in_hse06_ev": 0.69, "below_conduction_edge_in_hse06_ev": 4.44}], "u_by_charge_in_hse06_ev": {"0": -1.01}, "states_in_hse06": [{"charge": "+1", "unpaired_electrons": 0, "lowest_of_the_charges_tried_at_fermi_levels": "below 2.61 eV", "formation_energy_in_hse06_ev": 3.43, "formation_energy_in_r2scan_ev": 4.19, "correction_included_in_hse06_ev": 0.23, "bonds_of_the_added_H": "Si at 1.65, Si at 1.71 Å", "unpaired_electrons_tried_in_either_method": [0], "starts": {"HSE06": 1, "r²SCAN": 8}, "largest_force_ev_per_angstrom": 0.046}, {"charge": "0", "unpaired_electrons": 1, "carriers": "on or beside the defect", "formation_energy_in_hse06_ev": 6.55, "formation_energy_in_r2scan_ev": 6.63, "bonds_of_the_added_H": "Si at 1.48 Å", "atoms_with_most_spin": [{"atom": "Si102", "spin": 0.47, "from_the_added_atom_angstrom": 2.5, "bonds": "N at 1.68, N at 1.71, N at 1.75 Å"}, {"atom": "H110", "spin": 0.17}], "other_minima": [{"uncorrected_energy_over_this_in_hse06_ev": 0.08, "unpaired_electrons": 1}], "unpaired_electrons_tried_in_either_method": [1], "starts": {"HSE06": 2, "r²SCAN": 13}, "largest_force_ev_per_angstrom": 0.009, "relaxed_positions_of_atoms_that_moved_over_0.15_angstrom": {"H110": [6.74, 7.96, 8.53]}}, {"charge": "−1", "unpaired_electrons": 0, "carriers": "on or beside the defect", "lowest_of_the_charges_tried_at_fermi_levels": "above 2.61 eV", "formation_energy_in_hse06_ev": 8.65, "formation_energy_in_r2scan_ev": 8.15, "correction_included_in_hse06_ev": 0.29, "bonds_of_the_added_H": "Si at 1.46 Å", "shortest_new_or_shortened_unbridged_contacts_between_the_films_cations": ["Si66–Si102 at 2.29 Å"], "unpaired_electrons_tried_in_either_method": [0, 2], "starts": {"HSE06": 1, "r²SCAN": 22}, "largest_force_ev_per_angstrom": 0.021, "relaxed_positions_of_atoms_that_moved_over_0.15_angstrom": {"N4": [6.19, 5.24, 7.93], "N7": [5.81, 7.5, 6.16], "N12": [4.87, 2.93, 8.46], "N18": [4.27, 6.64, 9.33], "N42": [3.0, 6.59, 1.08], "Si66": [6.54, 6.94, 7.66], "Si84": [4.73, 4.76, 8.81], "Si90": [4.3, 8.33, 6.31], "Si98": [4.55, 6.25, 10.95], "H110": [6.18, 7.93, 8.67]}}]}